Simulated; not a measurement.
{"material": "amorphous SiO₂/largely crystalline HfO₂ with an oxide layer of 75% Zr and 25% Ca", "family": "dipole layers between amorphous silica and largely crystalline hafnia", "design": {"dopant": "Zr", "codopant": "Ca", "share": 25}, "added_cations_1e14_per_cm2": {"Ca": 1.81, "Zr": 5.44}, "method": "Learned potentials made this structure. NEP89 quenched the two films, and PET-MAD relaxed them, and then, with every mass set to 25 u, melted the middle of the stack at 5000 K, held it at 3200 K for 4.5 ps, cooled it to 1400 K in 9 ps and then to 100 K, and relaxed it. r²SCAN at 500 eV (PAW, Γ point, dipole correction) then relaxed it for up to 12 steps, towards 0.12 eV/Å. Atoms tagged 0 stayed where the potentials put them, and those tagged 2 moved as one body. The undoped stacks' and crystalline oxides' values were calculated beforehand in the DFT code, with the same PAW files. A threshold shift is the vacuum step of a blank, which is the same stack with a layer of HfO₂, less this stack's.", "check_against_measurements": "This method missed its check: for six elements, differences between mean shifts were 0.32 V off, where 0.25 was allowed and predicting no change gives 0.44. That supports a large change's direction, and not its size. The other quantities are unchecked. No measured shift was compared for Ca. No measured shift was compared for Zr.", "limits": "There is no silicon channel, gate metal or fixed charge, and the layer was put at the interface by hand. The potentials have no explicit long-range electrostatics. PET-MAD's energies favour large dipoles more than r²SCAN's do, so it probably exaggerates differences between layers. The slab's free faces can set its gap. The melt's height is fixed by an assumed volume for each oxide, which the added thickness mostly repeats.", "note": "This is one small glass. Its step scatters from glass to glass by 0.6 to 1.2 V, depending on the layer, so only the mean of many is a prediction. A state's shares are as the DFT code divides it among the atoms, and another division would give other shares.", "zero_of_the_shifts": "The blank only adds HfO₂ to HfO₂, which should shift nothing, yet its vacuum step lies 0.26 ± 0.05 V from that of the stack with no layer, for an unknown cause. So the zero of these shifts is unsure by about that much, and those from the blank were mostly more negative than the measured ones.", "threshold_shift_of_all_cells_V": {"mean": -0.308, "standard_error": 0.065, "cells": 126, "mean_from_the_stack_with_no_layer": -0.053}, "r2SCAN": {"vacuum_step_hafnia_less_silica_eV": -0.34, "slab_gap_eV": 3.394, "highest_filled_state_shares": {"O": 0.96, "Si": 0.0, "Hf": 0.04, "Zr": 0.0, "Ca": 0.0}, "lowest_empty_state_shares": {"O": 0.34, "Si": 0.01, "Hf": 0.03, "Zr": 0.6, "Ca": 0.02}, "threshold_shift_V": -0.576, "largest_force_left_eV_per_angstrom": 0.112, "dopants": {"Ca": {"effective_coordination_number": 5.11, "oxygen_bond_angstrom": 2.419, "share_of_its_oxygens_on_Si": 0.91, "share_of_its_oxygens_on_Hf": 0.18}, "Zr": {"effective_coordination_number": 5.58, "oxygen_bond_angstrom": 2.11, "share_of_its_oxygens_on_Si": 0.52, "share_of_its_oxygens_on_Hf": 0.48}}, "Si_O_Si_bridges": 38, "oxygens_on_one_Si": 20, "O_O_bonds": 0}, "structure_from_the_learned_potentials": {"cell_angstrom": [10.5, 10.5, 30.0], "elements": "O O O O O O O O O O Si O O Si O Si O Si Si Si O O Si O Si Si O O O O O O O O O Si Si Si Si O O O O Si Si Si Si O O O O O O Si O Si Si Si O Si Si O O O Si O O O O O O O O O Hf O O Hf O O O O Hf Hf O Hf Hf O O O O O O O Hf Hf Hf O O O Hf O O O O Hf O O O O O Hf Hf O O O O Hf O O O Hf Hf O O Hf Hf O O O Hf O Hf O O Hf Hf O Hf O Hf O O O O Zr O O O O O Ca O O O O O O Zr Ca Zr Zr O O Zr Zr", "tags": "1111110101100110011011001100011111101000000011001010110101000101010000002122121222221111211211111221122111122212122222112121221122222111112122111111111111111111111111", "positions_angstrom": [[9.903, 3.804, 10.731], [0.739, 3.413, 18.418], [9.091, 9.6, 11.176], [0.812, 0.355, 10.967], [10.472, 5.227, 16.381], [8.146, 5.84, 15.192], [4.453, 9.65, 7.18], [9.704, 3.805, 14.316], [8.537, 1.467, 6.731], [9.219, 6.291, 11.44], [1.007, 3.651, 10.663], [7.376, 3.233, 5.418], [0.946, 4.693, 7.42], [5.706, 3.544, 13.682], [5.765, 0.369, 11.151], [6.876, 3.673, 9.342], [5.668, 2.308, 6.943], [4.724, 0.802, 12.406], [1.693, 1.079, 12.099], [7.638, 4.477, 6.459], [7.5, 4.681, 10.404], [7.001, 2.107, 9.796], [7.037, 1.801, 6.203], [3.736, 7.984, 9.239], [8.489, 1.655, 17.44], [10.14, 10.183, 10.04], [4.227, 7.091, 6.832], [0.634, 2.072, 7.012], [2.06, 8.692, 7.313], [1.59, 7.439, 11.904], [1.627, 5.121, 10.652], [3.96, 6.165, 11.059], [9.126, 1.081, 14.235], [1.577, 2.74, 11.884], [4.724, 0.203, 16.234], [10.15, 5.696, 7.444], [2.433, 6.061, 11.677], [1.544, 3.213, 7.749], [5.978, 0.838, 9.59], [6.539, 0.26, 5.826], [0.088, 8.867, 9.146], [5.784, 6.479, 8.809], [7.687, 3.846, 7.957], [4.573, 2.698, 8.069], [1.812, 2.771, 17.361], [4.86, 7.102, 10.023], [0.469, 8.68, 7.564], [9.09, 5.178, 6.318], [5.849, 7.754, 11.106], [5.279, 3.87, 8.984], [5.389, 6.741, 15.134], [10.352, 9.984, 6.788], [3.22, 0.582, 11.893], [8.598, 2.578, 14.603], [9.738, 0.863, 8.918], [9.676, 5.375, 14.994], [5.798, 6.813, 7.201], [9.056, 5.15, 10.358], [4.536, 1.378, 9.025], [9.944, 0.983, 7.318], [3.575, 8.362, 7.65], [2.834, 1.923, 18.301], [6.461, 5.6, 6.372], [2.465, 5.457, 13.185], [6.073, 9.755, 7.043], [4.885, 2.387, 12.814], [9.519, 5.755, 8.937], [6.605, 8.215, 6.891], [3.15, 3.108, 7.408], [6.627, 10.364, 8.459], [1.504, 2.949, 9.337], [10.481, 7.232, 7.046], [4.67, 1.413, 22.764], [4.902, 3.905, 15.039], [1.168, 8.134, 24.154], [1.166, 9.388, 22.571], [2.413, 9.401, 15.341], [6.417, 5.55, 23.054], [0.247, 9.042, 13.604], [1.17, 6.663, 22.766], [6.416, 4.175, 24.524], [8.164, 9.39, 22.571], [9.918, 5.551, 23.054], [4.67, 2.883, 24.156], [3.892, 7.918, 13.414], [0.77, 3.22, 20.67], [6.068, 9.743, 17.665], [1.548, 9.528, 18.19], [8.168, 6.666, 22.764], [6.276, 2.65, 20.178], [3.287, 0.556, 20.901], [1.171, 4.137, 22.574], [5.889, 5.541, 20.292], [6.389, 0.151, 20.948], [4.631, 6.76, 19.296], [9.806, 9.151, 18.135], [3.026, 0.116, 17.326], [2.92, 1.735, 24.582], [2.918, 4.176, 24.532], [8.54, 2.674, 18.734], [8.045, 1.288, 20.326], [9.913, 1.736, 24.581], [2.92, 6.986, 24.582], [4.827, 3.678, 18.235], [7.19, 2.821, 13.828], [4.072, 5.202, 16.404], [8.103, 5.443, 18.068], [6.417, 9.426, 24.529], [8.168, 1.418, 22.755], [4.668, 6.665, 22.762], [3.891, 8.551, 17.295], [9.916, 0.3, 23.055], [4.208, 2.222, 19.866], [6.417, 6.984, 24.581], [9.918, 6.986, 24.58], [4.674, 9.389, 22.569], [4.665, 4.138, 22.573], [2.918, 0.3, 23.054], [3.549, 7.884, 20.442], [10.243, 4.893, 20.422], [1.167, 1.413, 22.771], [4.608, 9.576, 20.541], [4.67, 8.134, 24.154], [9.02, 10.225, 19.596], [2.918, 9.427, 24.523], [8.168, 2.884, 24.15], [1.959, 7.685, 17.301], [10.403, 6.445, 13.993], [8.168, 4.142, 22.568], [6.422, 1.733, 24.578], [8.167, 8.135, 24.155], [9.916, 4.178, 24.525], [6.42, 0.298, 23.053], [2.765, 3.332, 20.551], [5.67, 5.954, 17.553], [6.571, 4.243, 18.965], [7.119, 6.9, 16.498], [6.421, 8.815, 15.912], [1.168, 2.886, 24.158], [9.898, 1.824, 20.994], [2.919, 5.548, 23.058], [9.913, 9.428, 24.526], [9.593, 0.508, 17.008], [2.486, 3.851, 16.37], [7.178, 0.828, 17.926], [10.036, 5.29, 18.406], [5.806, 8.42, 19.196], [1.488, 1.469, 16.354], [5.903, 4.933, 12.86], [8.054, 8.33, 17.641], [2.601, 6.618, 15.644], [1.762, 3.456, 14.171], [5.283, 10.328, 13.566], [4.578, 0.259, 18.787], [0.141, 8.672, 16.224], [1.353, 1.069, 13.669], [0.233, 7.192, 18.46], [8.28, 2.66, 16.192], [1.824, 7.558, 13.953], [7.512, 10.401, 12.815], [0.354, 10.426, 15.165], [4.52, 8.94, 15.106], [3.054, 6.109, 18.127], [7.578, 8.046, 13.196], [9.433, 7.883, 12.504], [5.706, 6.886, 12.955]]}, "structure_after_r2SCAN": {"cell_angstrom": [10.5, 10.5, 30.0], "elements": "O O O O O O O O O O Si O O Si O Si O Si Si Si O O Si O Si Si O O O O O O O O O Si Si Si Si O O O O Si Si Si Si O O O O O O Si O Si Si Si O Si Si O O O Si O O O O O O O O O Hf O O Hf O O O O Hf Hf O Hf Hf O O O O O O O Hf Hf Hf O O O Hf O O O O Hf O O O O O Hf Hf O O O O Hf O O O Hf Hf O O Hf Hf O O O Hf O Hf O O Hf Hf O Hf O Hf O O O O Zr O O O O O Ca O O O O O O Zr Ca Zr Zr O O Zr Zr", "tags": "1111110101100110011011001100011111101000000011001010110101000101010000002122121222221111211211111221122111122212122222112121221122222111112122111111111111111111111111", "positions_angstrom": [[9.944, 3.839, 10.754], [1.036, 3.61, 18.339], [9.177, 9.668, 11.182], [0.917, 0.399, 10.904], [10.688, 5.275, 16.226], [8.345, 5.938, 15.074], [4.453, 9.65, 7.18], [9.891, 3.932, 14.096], [8.537, 1.467, 6.731], [9.24, 6.335, 11.427], [1.046, 3.707, 10.651], [7.376, 3.233, 5.418], [0.946, 4.693, 7.42], [5.875, 3.625, 13.606], [5.85, 0.379, 11.142], [6.876, 3.673, 9.342], [5.668, 2.308, 6.943], [4.83, 0.876, 12.374], [1.813, 1.147, 12.015], [7.638, 4.477, 6.459], [7.525, 4.672, 10.397], [7.005, 2.108, 9.764], [7.037, 1.801, 6.203], [3.736, 7.984, 9.239], [8.768, 1.872, 17.274], [10.202, 10.215, 10.033], [4.227, 7.091, 6.832], [0.634, 2.072, 7.012], [2.06, 8.692, 7.313], [1.713, 7.503, 11.849], [1.671, 5.173, 10.628], [4.03, 6.153, 11.018], [9.322, 1.202, 14.094], [1.674, 2.801, 11.839], [4.952, 0.351, 16.092], [10.15, 5.696, 7.444], [2.514, 6.096, 11.647], [1.544, 3.213, 7.749], [5.978, 0.838, 9.59], [6.539, 0.26, 5.826], [0.088, 8.867, 9.146], [5.784, 6.479, 8.809], [7.687, 3.846, 7.957], [4.573, 2.698, 8.069], [2.084, 2.986, 17.262], [4.888, 7.13, 10.016], [0.469, 8.68, 7.564], [9.09, 5.178, 6.318], [5.89, 7.825, 11.052], [5.279, 3.87, 8.984], [5.594, 6.852, 15.04], [10.352, 9.984, 6.788], [3.345, 0.67, 11.799], [8.804, 2.705, 14.422], [9.738, 0.863, 8.918], [9.868, 5.454, 14.859], [5.798, 6.813, 7.201], [9.072, 5.169, 10.374], [4.536, 1.378, 9.025], [9.944, 0.983, 7.318], [3.575, 8.362, 7.65], [3.153, 2.167, 18.162], [6.461, 5.6, 6.372], [2.571, 5.522, 13.16], [6.073, 9.755, 7.043], [5.002, 2.462, 12.778], [9.519, 5.755, 8.937], [6.605, 8.215, 6.891], [3.15, 3.108, 7.408], [6.627, 10.364, 8.459], [1.504, 2.949, 9.337], [10.481, 7.232, 7.046], [4.979, 1.863, 22.604], [5.132, 4.006, 14.985], [1.477, 8.584, 23.994], [1.474, 9.838, 22.41], [2.619, 9.585, 15.232], [6.726, 5.999, 22.893], [0.397, 9.155, 13.535], [1.479, 7.112, 22.606], [6.725, 4.625, 24.364], [8.473, 9.84, 22.411], [10.226, 6.001, 22.894], [4.978, 3.332, 23.995], [4.049, 7.999, 13.34], [1.103, 3.478, 20.604], [6.357, 9.976, 17.503], [1.796, 9.752, 18.056], [8.476, 7.115, 22.603], [6.601, 2.974, 20.028], [3.59, 0.881, 20.742], [1.48, 4.587, 22.414], [6.185, 5.873, 20.153], [6.666, 0.514, 20.781], [4.916, 7.072, 19.157], [10.069, 9.346, 18.037], [3.295, 0.343, 17.215], [3.228, 2.185, 24.421], [3.226, 4.626, 24.372], [8.868, 2.899, 18.551], [8.348, 1.573, 20.167], [10.222, 2.186, 24.421], [3.228, 7.436, 24.421], [5.113, 3.963, 18.088], [7.36, 2.892, 13.688], [4.35, 5.376, 16.336], [8.383, 5.696, 17.924], [6.726, 9.876, 24.369], [8.477, 1.868, 22.595], [4.977, 7.115, 22.602], [4.145, 8.751, 17.212], [10.224, 0.75, 22.894], [4.528, 2.498, 19.723], [6.725, 7.434, 24.42], [10.226, 7.436, 24.42], [4.983, 9.839, 22.409], [4.974, 4.587, 22.412], [3.226, 0.75, 22.894], [3.832, 8.197, 20.293], [10.531, 5.114, 20.259], [1.476, 1.863, 22.61], [4.911, 9.887, 20.398], [4.978, 8.584, 23.993], [9.254, 10.481, 19.415], [3.227, 9.877, 24.362], [8.476, 3.334, 23.99], [2.212, 7.884, 17.235], [10.572, 6.578, 13.907], [8.477, 4.592, 22.408], [6.731, 2.183, 24.418], [8.476, 8.584, 23.995], [10.225, 4.628, 24.365], [6.729, 0.747, 22.893], [3.085, 3.605, 20.395], [5.95, 6.222, 17.451], [6.848, 4.562, 18.833], [7.4, 7.094, 16.371], [6.632, 8.963, 15.766], [1.476, 3.336, 23.998], [10.222, 2.054, 20.833], [3.227, 5.998, 22.898], [10.222, 9.877, 24.366], [9.856, 0.696, 16.853], [2.741, 4.085, 16.283], [7.424, 1.092, 17.716], [10.311, 5.452, 18.271], [6.111, 8.709, 19.075], [1.757, 1.706, 16.231], [6.038, 5.008, 12.775], [8.319, 8.56, 17.474], [2.851, 6.841, 15.572], [2.034, 3.497, 14.141], [5.388, 10.4, 13.519], [4.875, 0.511, 18.628], [0.395, 8.804, 16.124], [1.546, 1.145, 13.596], [0.487, 7.371, 18.332], [8.558, 2.858, 16.016], [1.994, 7.698, 13.892], [7.649, 10.473, 12.852], [0.568, 10.562, 15.08], [4.684, 9.033, 15.049], [3.336, 6.328, 18.039], [7.731, 8.124, 13.146], [9.587, 7.939, 12.469], [5.869, 6.965, 12.912]]}, "run_times": ["melt and quench of 2 cells with the learned potential PET-MAD, 64 runs (166 atoms): 1,982 to 6,646 s each on 4 vCPUs (AMD EPYC, Intel Xeon).", "r²SCAN relaxation, 126 runs (166 atoms): 110 to 870 s each on 16 vCPUs (AMD EPYC, Intel Xeon).", "HSE06 single point, 4 runs (166 atoms): 451 to 991 s each on 16 vCPUs (AMD EPYC, Intel Xeon)."]}